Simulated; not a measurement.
{"formula": "CaFe2Si2", "space_group": "I4/mmm", "property": "Raman spectrum", "method": {"name": "harmonic modes at Γ, from force constants by displacements in r²SCAN", "program": "The DFT code, with our own scripts for the modes and their symmetries", "known_error": "In our tests on 8 metals, half of 23 measured Raman lines were met within 2.1%, but three were 13 to 15% off."}, "notes": ["Only a few kinds of bond are examined in naming a mode's motion, so it may also stretch others.", "The lines' areas aren't calculated.", "The magnetic order has less symmetry than the atoms, and the modes are averaged over its domains, so any splitting that it causes is left out.", "Scattering by magnons is left out.", "The k-points can move a metal's low modes far: in our tests a denser mesh raised one by half in one metal, and made a large imaginary one real in another.", "The remaining notes are on the crystal's structure and ground state.", "r²SCAN puts the magnetic metals Cr, Fe and Co too low in energy beside many of their compounds, so one that has been made can seem unstable, most of all where that element is among its competing phases.", "r²SCAN can give a metal moments that are too large, or that the real one lacks, and can choose the wrong order."], "caution": "Some of these results are doubtful; see the notes after them.", "values": {"lines_allowed_by_symmetry": 4, "strongest_line_cm-1": null, "strongest_line_percent_of_area": null, "strongest_line_efficiency_1e-9_per_cm_per_sr": null, "total_efficiency_1e-9_per_cm_per_sr": null, "lines": [{"frequency_cm-1": 183, "symmetry": "Eg", "kinetic_energy_and_motion": "Fe 78%, Si 22%"}, {"frequency_cm-1": 238, "symmetry": "B1g", "kinetic_energy_and_motion": "Fe 100%"}, {"frequency_cm-1": 331, "symmetry": "A1g", "kinetic_energy_and_motion": "Si 100%; stretches Si–Si and Fe–Si"}, {"frequency_cm-1": 355, "symmetry": "Eg", "kinetic_energy_and_motion": "Si 78%, Fe 22%; stretches Fe–Si"}], "optical_modes_by_where_symmetry_allows_them": {"Raman": "A1g + B1g + 2Eg", "infrared": "2A2u + 2Eu"}}, "structure": {"cell": {"a": 3.896, "c": 10.415}, "sites": [["Ca", "2a", 0, 0, 0], ["Fe", "4d", 0, 0.5, 0.25], ["Si", "4e", 0, 0, 0.3796]], "relaxed_in": "r²SCAN", "starting_structure": "a calculated one from the Materials Project"}, "ground_state": {"method": "r²SCAN", "program": "dft", "energy_above_hull_meV_per_atom": 33, "magnetic_order": "antiferromagnetic"}, "notes_on_the_results": {"notes": ["In r²SCAN the crystal has no gap, so any laser would be in resonance.", "A separate calculation of its harmonic spectrum, by frozen waves, found no imaginary mode at its own wavevectors.", "The remaining notes are on the crystal's structure and ground state.", "In its magnetic order, a distortion strains the crystal by up to 1.4% and shifts atoms by up to 0.08 Å, which is averaged out in the structure that is given."]}, "run_times": {"this_property": ["r²SCAN finite-difference Γ-point phonons with their ground state (10 atoms, 675 k-points, spin-polarised): 23 min on 16 vCPUs (AMD EPYC)."]}}